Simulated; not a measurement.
{"formula": "Ca3Ti2O7", "space_group": "Cmc2_1", "property": "point defect", "of": {"defect": "La on Ca's site", "site": ["Ca", "4a", 0, 0.2462, 0]}, "method": {"name": "r²SCAN supercell at one k-point, searched from several starting structures in PBEsol, corrected for its size, and set against HSE06's band edges", "program": "VASP 6.6.1, with our DFT code for the band edges and the permittivity, and pydefect 0.10.1 for the correction", "known_error": "Twenty donors' levels were 0.15 eV from measured ones on average, but the seven deeper than 0.1 eV were 0.4 off and the worst 1.4; formation energies were 0.5 eV off for Schottky and Frenkel pairs, nearly all in halides, and a like calculation of neutral oxygen vacancies was 0.8 eV off."}, "notes": ["Charges from +1 to −1 were calculated, in a supercell of 96 atoms whose images lie 10.9 Å apart. There, at one mean-value k-point, away from Γ, VASP relaxed nine defect structures with PBEsol, and then, with r²SCAN, the best at each charge that the defect held. A relaxation stops, often at its first step in the second functional, once it is predicted to gain under 4 meV more in the first or 8 meV in the second, and that gain is counted. One that runs out of steps may have up to 50 meV left. The size correction (after Kumagai and Oba) uses a static permittivity of 25 to 100 by axis. Of two sites it is on the one that is lowest at a charge of +1, by 0.33 eV in PBEsol. Its other charges were started only there, and on another site its levels may differ.", "Only the nearest neighbours are listed, so longer bonds may be left out. In such a compound of Ti, HSE06's gap may be too wide as well as too narrow, and the levels' depths err with it. The edges' error also passes into the formation energies of charged states, and of those with a shallow or localised carrier.", "The remaining notes are on the crystal's structure and ground state.", "The gap in r²SCAN is typically 20 to 30% too narrow, by our tests."], "caution": "Some of these results are doubtful; see the notes after them.", "values": {"host_band_gap_eV": 4.06, "stable_charges": [1, 0], "further_charges_may_be_stable": true, "transition_levels": [{"charges": "+1/0", "above_valence_band_eV": null, "below_conduction_band_eV": null}], "formation_energy_with_fermi_level_at_valence_band_top_eV": {"+1": -3.78, "0": null}, "formation_energy_with_fermi_level_in_mid_gap_eV": -1.75, "growth_for_these_energies": {"favours_the_defect": "most", "chemical_potentials_from_elements_at_0_K_eV": {"La": -2.19, "Ca": -1.31}, "in_equilibrium_with": ["the phases into which the crystal would decompose, in its place", "solid Ca₂TiO₄ (structure by analogy)", "solid Ca₉LaTi₁₀O₃₀ from the Materials Project"]}, "unpaired_electrons": {"+1": 0, "0": 1}}, "structure": {"cell": {"a": 19.385, "b": 5.406, "c": 5.451}, "sites": [["Ca", "4a", 0, 0.2462, 0], ["Ca", "8b", 0.1876, 0.2415, 0.0761], ["Ti", "8b", 0.0996, 0.2499, 0.5438], ["O", "4a", 0, 0.3215, 0.5516], ["O", "8b", 0.0843, 0.0388, 0.2446], ["O", "8b", 0.1121, 0.4601, 0.824], ["O", "8b", 0.1976, 0.1861, 0.5164]], "relaxed_in": "r²SCAN", "starting_structure": "a calculated one from the Materials Project"}, "ground_state": {"method": "r²SCAN", "program": "our DFT code", "energy_above_hull_meV_per_atom": 11, "magnetic_order": "none"}, "notes_on_the_results": {"notes": ["Aligned by the mean electrostatic potential, HSE06's valence-band top lies 0.70 eV below r²SCAN's, and its conduction-band bottom 0.47 eV above r²SCAN's, whose gap is 2.89 eV with the supercell's settings. Unless it is said below, a deep level stays put while those edges move, so its depth changes by that edge's shift.", "It isn't known whether the defect can turn negative.", "At a charge of +1, it has 9 O at 2.40 to 2.87 Å, where Ca had 9 O at 2.35 to 3.03 Å. At a charge of 0 the defect has the localised electron. 35% of its orbital is on one Ti, with 47% in all on five more Ti, up to 5.4 Å away. The first Ti's 6 bonds to O, of 1.92 to 2.00 Å, lengthen by between 0.01 and 0.04 Å.", "These energies put the crystal 11 meV per atom above its competing phases of other formulas, which is within the functional's error, so it is taken as level with them, which narrows the chemical potentials' range or fixes them.", "Where La has a partly filled d or f shell, its levels are less sure, since r²SCAN misplaces such a shell. At a charge of −1 the extra electrons spread widely from each of the search's usual starting structures that settled in PBEsol, whose conduction band lies too low. So four distorted starting structures were relaxed again at a k-point where that band lies 0.19 eV higher. None gave a settled structure with those electrons localised in the gap. A DX centre isn't ruled out.", "These further numbers aren't settled. The distortion that traps the electron costs 0.48 eV, so that its light would peak at 3.53 eV.", "At a charge of 0 the electron is loosely trapped. In our tests such ones came out up to 1.1 eV deeper than in HSE06, so that charge's energy and levels aren't settled.", "These numbers aren't settled, and are only for information. With the Fermi level at the valence-band top, the formation energy came out at 0.23 eV at a charge of 0. A localised carrier's energy is from an orbital of the distorted cell without it, and moves with its band edge from r²SCAN to HSE06. Counted from the valence-band top, the runs put the level (+1/0) at 4.01 eV.", "O₂ is taken as no richer than at 1000 K and 1 bar, and all else is at 0 K. With the Fermi level less than 3.78 eV above the valence-band top its energy is below zero, so it would form until it had pushed the Fermi level back."]}, "run_times": {"this_property": ["Our DFT code, r²SCAN single point (24 atoms, 36 k-points): 16 s on 4 vCPUs (AMD EPYC).", "Our DFT code, HSE06 single point with band energies (24 atoms, 36 k-points, bands at 3 k-points): 1.9 min on 16 vCPUs (AMD EPYC).", "Our DFT code, r²SCAN single point with band energies (24 atoms, 72 k-points, bands at 4 k-points): 28 s on 4 vCPUs (AMD EPYC).", "Our DFT code, r²SCAN DFPT Γ-point phonons, permittivity and Born charges with their ground state (24 atoms, 75 k-points, further k-points of its own for the field's response): 2.0 min on 16 vCPUs (AMD EPYC).", "pydefect, finite-size charge corrections, 13 runs: 2 to 5 s each on 4 vCPUs, summing to 37 s.", "Its runs, timed or not, include those on the perfect crystal, and any on an element, but not those behind its hull of competing phases."]}}